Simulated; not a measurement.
{"formula": "SbSBr", "space_group": "Pnma", "property": "relaxed structure and ground state", "method": {"name": "RPBE", "program": "dft", "in_general": "The crystal is relaxed with density functional theory in a plane-wave PAW code, using RPBE, a GGA functional, with spin. DFT starts from a learned potential's guess (PET-MAD or PET-OMat) where that lies near the starting structure, and from the starting structure too where the guess goes far. A few collinear magnetic orders are tried wherever a moment survives, and the relaxation keeps the starting symmetry unless such an order lowers it. All this is at 0 K, for perfectly ordered crystals, without zero-point energy, spin–orbit coupling, a Hubbard U or long-range dispersion forces."}, "caution": "Some of these results are doubtful; see the notes after them.", "values": {"volume_Å3_per_atom": 41.64, "density_g_per_cm3": 3.11, "formation_energy_eV_per_atom": -0.439, "band_gap_eV": 1.97, "least_direct_gap_eV": 1.99, "magnetic_order": "none"}, "structure": {"cell": {"a": 10.681, "b": 4.087, "c": 11.447}, "sites": [["Sb", "4c", 0.0672, 0.25, 0.1264], ["S", "4c", 0.3636, 0.25, 0.4774], ["Br", "4c", 0.0344, 0.25, 0.7171]], "relaxed_in": "RPBE", "starting_structure": "a measured one from the Crystallography Open Database", "before_relaxation": {"space_group": "Pnma", "cell": {"a": 8.178, "b": 3.934, "c": 9.7}, "sites": [["Sb", "4c", 0.1231, 0.25, 0.1321], ["S", "4c", 0.337, 0.25, 0.4518], ["Br", "4c", 0.0132, 0.25, 0.6768]]}}, "measured": ["Measured at an unlisted temperature: a = 8.178 Å, b = 3.934 Å and c = 9.700 Å (Inushima, Journal of Physics and Chemistry of Solids 60, 587, 1999; COD 1521208). The relaxed volume is 60.1% larger. In the measured cell, the relaxed fractional coordinates put the farthest atom 0.46 Å from its measured place. One Sb atom's 3 nearest S in the measured crystal lie at a mean of 2.59 Å, and in the relaxed one the same atoms lie at a mean of 2.67 Å. Either the calculation or the measurement may be at fault, since published coordinates are often much less sure than the cell."], "notes_on_the_results": {"notes": ["Relaxed SbSBr: space group Pnma, 12 atoms in the primitive cell, 41.64 Å³ per atom, 3.11 g/cm³", "Neighbours: Sb has 3 S (1 at 2.48 and 2 at 2.76 Å) and 2 Br at 2.93 Å [SbS₃Br₂ square pyramid]. S has 3 Sb (1 at 2.48 and 2 at 2.76 Å). Br has 2 Sb at 2.93 Å (89° apart). The shortest Sb–Sb distance is 3.82 Å.", "The strongest bonds, judged by their lengths, form chains, and the shortest contact between those is S–Br at 4.46 Å.", "DFT ends in this structure from a learned potential's guess, which lay near the starting structure.", "Formation energy: −0.439 eV per atom, from rhombohedral Sb (space group R-3m), orthorhombic S₈ (space group Fddd) and solid Br₂ (space group Cmce).", "Magnetism: no moments survive from a start with parallel spins.", "Band gap (RPBE): 1.97 eV, indirect, from a point near k = (0, 0.14, 0.5) to the zone-boundary point k = (0.5, 0, 0.5). The least direct gap is 1.99 eV, at the zone-boundary point k = (0.5, 0, 0.5). Here k is in the reciprocal axes of the conventional cell."], "on_the_method": {"caveats": ["Its layers, chains or molecules are all but unbound in this functional, so its volume probably depends on where the relaxation stopped."]}}, "run_times": {"this_calculation": ["RPBE single point (12 atoms, 36 k-points, spin-polarised): 45 s on 4 vCPUs (Intel Xeon).", "RPBE relaxation, 2 runs (12 atoms): 26 s (20 k-points, 4 steps) and 84 s (36 k-points, 13 steps) on 4 vCPUs (Intel Xeon).", "RPBE relaxation (12 atoms, 84 k-points, 2 steps): 8 s on 16 vCPUs (Intel Xeon).", "RPBE single point with band energies, 2 runs (12 atoms, 20 k-points): 27 s (bands at 34 k-points) and 47 s (bands at 60 k-points) on 4 vCPUs (Intel Xeon).", "Together these used 17 vCPU-minutes."]}}